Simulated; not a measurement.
{"formula": "Gd5Ru2", "space_group": "C2/c", "property": "magnetic moments under pressure", "method": {"name": "r²SCAN, from cells of slightly less and more volume with the shape and atoms relaxed, at 0 K", "program": "dft", "known_error": "In our tests of r²SCAN on three strongly magnetic metals, the net moment's fall with pressure was within 12% of the measured one in two of them, but three times too small in YFe₂, and in 29 crystals whose d ln m/d ln V was 1 or more, another meta-GGA found no magnetic order in half, and typically differed by a factor of two in the rest."}, "notes": ["The remaining notes are on the crystal's structure and ground state.", "r²SCAN can give a metal moments that are too large, or that the real one lacks, and can choose the wrong order."], "caution": "The crystal's structure or ground state is in some doubt; see the notes after the results.", "values": {"log_moment_slope_with_log_volume": 0.12, "hydrostatic_bulk_modulus_GPa": 58.9}, "structure": {"cell": {"a": 16.092, "b": 6.441, "c": 7.232, "beta": 96.32}, "sites": [["Gd", "4e", 0, 0.0716, 0.25], ["Gd", "8f", 0.0922, 0.3917, 0.9128], ["Gd", "8f", 0.216, 0.0732, 0.3194], ["Ru", "8f", 0.1121, 0.2159, 0.5785]], "relaxed_in": "r²SCAN", "starting_structure": "a calculated one from the Open Quantum Materials Database"}, "ground_state": {"method": "r²SCAN", "program": "dft", "energy_above_hull_meV_per_atom": 0, "magnetic_order": "ferromagnetic", "kind_of_order_is_decided_in_this_method": false}, "notes_on_the_results": {"notes": ["With 2% less and more volume (steps of 0.02 in ln V), and the shape and atoms relaxed, in the same magnetic order, the pressure changes by +1.21 and −1.14 GPa, which is a bulk modulus of 58.9 GPa. Each 1% of volume changes a by 0.36%, b by 0.34% and c by 0.28%, and the angles too.", "The integral of the spin density's size, which is 5.55 μB per atom, changes by −0.26% when squeezed and by +0.23% when stretched, so d ln m/d ln V is 0.12. The net moment changes by −0.037 and +0.023 μB per formula unit.", "The remaining notes are on the crystal's structure and ground state.", "The magnetic order is undecided, since the lowest states are too close to rank with confidence."]}, "run_times": {"this_property": ["r²SCAN relaxation in a fixed cell, 7 runs (14 atoms, 240 k-points, spin-polarised): from 64 s (2 steps) to 4.5 min (4 steps) on 16 vCPUs, summing to 17 min."]}}